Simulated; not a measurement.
{"formula": "Cu6Si", "space_group": "R-3m", "property": "optical response and colour of a metal", "method": {"name": "r²SCAN", "program": "dft", "known_error": "In our tests on 21 metals, its reflectance near 633 nm missed the measured one by 4 percentage points in the median, but by 19 to 28 in copper, TiN and AuAl₂, and in an earlier test by 38 in VN."}, "notes": ["The spectrum is that of independent particles, without local fields or spin–orbit coupling. The free electrons' damping isn't calculated, but taken as 0.1 eV. The transitions between bands are smeared by 0.1 eV, and their lifetimes, which would smooth peaks and dips, are left out.", "A reflectance is a flat surface's at normal incidence, and the colour is that of its mirror reflection in daylight. They and ε are means over polarisations. The film is free-standing and has that mean ε, and the sunlight is AM1.5G. The sphere is far smaller than the wavelength, and a value for a range is a mean over photon energy.", "r²SCAN puts the filled d bands of Cu too high, so any transitions from them begin too low, in a true metal by some tenths of an eV.", "The lowest plasmon is taken as the first energy at which ε₁ rises through zero with an ε₂ under 2, or under 5 if that zero is sharp. The strongest peak of energy loss can lie far higher. Over 8 eV ε₁ often grazes zero, so the plasmon can be many eV wide, and another zero could have counted. Its energy hasn't been tested against measurement."], "structure": {"cell": {"a": 4.034, "c": 17.26}, "sites": [["Cu", "6c", 0, 0, 0.1405], ["Cu", "6c", 0, 0, 0.2868], ["Cu", "6c", 0, 0, 0.4297], ["Si", "3a", 0, 0, 0]], "relaxed_in": "r²SCAN", "starting_structure": "a calculated one from the Alexandria database"}, "values": {"unscreened_plasma_energy_of_free_electrons_eV": 7.84, "least_unscreened_plasma_energy_over_polarisations_eV": 7.44, "polarisation_of_plasmon_and_onset": "none, as they are those of the mean ε", "lowest_plasmon_eV": 15.41, "interband_onset_eV": null, "reflectance_percent": {"450 nm": 50, "550 nm": 54, "633 nm": 61, "650 nm": 67}, "permittivity_at_633_nm": {"ε1": -7.8, "ε2": 8.0}, "interband_ε2": {"0.5 eV": 53, "0.75 eV": 14, "1 eV": 12, "1.25 eV": 13, "1.5 eV": 9.0, "2 eV": 7.7, "3 eV": 9.4, "5 eV": 6.9}, "plasmonic_quality_−ε1/ε2_at_633_nm": 0.97, "colour_CIELAB": {"L*": 79, "a*": 2, "b*": 5, "C*": 6}, "sunlight_absorbed_by_an_opaque_piece_percent": 27, "daylight_through_a_10_nm_film_percent": 39, "width_of_hyperbolic_range_eV": 0.0, "absorption_of_a_small_sphere_in_water_um2_per_um3": {"400 to 700 nm": 26, "700 to 1350 nm": 2.4}, "mean_interband_ε2_from_800_to_2500_nm": 16}, "ground_state": {"method": "r²SCAN", "program": "dft", "energy_above_hull_meV_per_atom": 45, "magnetic_order": "none"}, "notes_on_the_results": {"notes": ["The free electrons' plasma energy is 7.84 eV (8.0 across c and 7.4 along c). With the transitions between bands, the lowest plasmon lies at 15.41 eV, where the mean ε₁ rises through zero and ε₂, with the free electrons' part, is 1.1.", "Up to 8 eV, the mean ε₂ of the transitions between bands has a local peak of 10 at 2.5 eV. It is already over 1 at 0.3 eV, the lowest energy that is looked at, so no onset is given. A clear window, in which it stays under 1 just above the plasmon, is looked for only where the plasmon lies under 5 eV.", "At 633 nm, by axis, ε is −4.1 + 6.2i across c and −15 + 11i along c. Depending on the polarisation, it reflects 53% across c and 75% along c, a contrast of 22 points.", "Between 0.5 and 5 eV, a small sphere of it in water absorbs with its most prominent peak at 1.92 eV, where its cross-section for each volume is 26 μm² per μm³ and ε is −5.2 + 5.3i for the polarisation that absorbs most. By 5 eV that cross-section has risen further, to 63. The sphere's plasmon needs ε₁ near −3.5 and a small ε₂.", "From 2.99 eV to 3.24 eV, ε₁ is negative for one polarisation and positive for another, and that is the widest of several such stretches. But to count as hyperbolic it has to be larger in size than ε₂ in both, and no such range is 0.05 eV wide. Within that stretch it comes nearest at 3.08 eV, where ε is −2.7 + 10i across c and 0.54 + 8.8i along c."]}, "run_times": {"this_property": ["r²SCAN single point with independent-particle optics (7 atoms, 864 k-points, 27 empty bands): 20 min on 4 vCPUs (AMD EPYC)."]}}